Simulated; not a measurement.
{"formula": "BiF5", "space_group": "C2/c", "property": "orbital make-up of the electronic states", "method": {"name": "r²SCAN+rVV10, with Löwdin's projections of the states", "program": "our DFT code", "known_error": "In our tests on 61 crystals, our DFT code and VASP agreed within 0.05 eV on a centre and 1 point on a share nine times in ten, but another choice of orbitals often changes a share by 10 to 60% of itself, and typically moves a centre by 0.1 eV, or by 0.3 for an early metal's d and 0.7 for a metal's p."}, "notes": ["Our DFT code projects the states on free atoms' orbitals, made orthogonal by Löwdin's method, and our own script averages over energy, so counts and shares are approximate.", "A shell's centre is the mean energy of the middle 80% of its filled states, over all its element's atoms, and its marks are the means around their 10% and 90% points. Its count includes its share of the bonds, so a formally empty shell has one too.", "What a shell has below the lowest energy that is counted, as in the 2s bands of N, O and F, is left out, so its count can be short.", "Energies are from the valence-band top, and states are counted down to −12 eV, or −17 for Bi 6s. A shell may have gaps between its marks, so its centre is a mean and needn't be a level. Weight in a distant band can pull a mark far out, and the centre too.", "The shares of the highest filled and the lowest empty state are means over any states that are degenerate with them. Those within 0.3 eV can differ, since a flatter band nearby can outweigh that state.", "The rest of the states lies in shells that aren't named, such as most elements' outer s, or in no orbital, as between the atoms.", "These states are calculated without spin–orbit coupling, which would split Bi 6p.", "The remaining notes are on the crystal's structure and ground state.", "The gap of a halide in r²SCAN+rVV10 is typically 25 to 35% too narrow, by our tests."], "caution": "The crystal's structure or ground state is in some doubt; see the notes after the results.", "structure": {"cell": {"a": 9.681, "b": 4.891, "c": 7.96, "beta": 115.15}, "sites": [["Bi", "4a", 0, 0, 0], ["F", "4e", 0, 0.1624, 0.25], ["F", "8f", 0.0953, 0.3296, 0.9542], ["F", "8f", 0.2026, 0.1582, 0.6457]], "relaxed_in": "r²SCAN+rVV10", "starting_structure": "a calculated one from the Alexandria database"}, "values": {"filled_shells": {"Bi 6s": {"electrons_per_atom": 0.9, "centre_eV": -7.78, "lower_mark_eV": -8.3, "upper_mark_eV": -6.7}, "Bi 6p": {"electrons_per_atom": 0.8, "centre_eV": -3.21, "lower_mark_eV": -4.6, "upper_mark_eV": -1.5}, "F 2p": {"electrons_per_atom": 5.5, "centre_eV": -1.33, "lower_mark_eV": -3.6, "upper_mark_eV": -0.2}}, "shares_within_0.3_eV_of_the_valence_band_top_percent": {"F 2p": 99, "the rest": 1}, "shares_within_0.3_eV_of_the_conduction_band_bottom_percent": {"F 2p": 56, "Bi 6s": 39, "Bi 6p": 1, "the rest": 4}, "shares_of_the_highest_filled_state_percent": {"F 2p": 100}, "shares_of_the_lowest_empty_state_percent": {"F 2p": 56, "Bi 6s": 40, "the rest": 4}}, "ground_state": {"method": "r²SCAN+rVV10", "program": "our DFT code", "energy_above_hull_meV_per_atom": 7, "magnetic_order": "none"}, "notes_on_the_results": {"notes": ["The remaining notes are on the crystal's structure and ground state.", "The crystal's relaxation moved far from the starting structure.", "The crystal lies 7 meV per atom above another structure of this formula, a measured one (COD 1537392) in space group I4/m."]}, "run_times": {"this_property": ["Our DFT code, r²SCAN+rVV10 single point with density of states (12 atoms, 6×6×6 k-mesh, 14×14×14 k-mesh for the density of states): 37 s on 16 vCPUs (AMD EPYC)."]}}